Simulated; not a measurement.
{"formula": "Pr2Cr3Co14", "space_group": "R-3m", "property": "orbital make-up of the electronic states", "method": {"name": "r²SCAN, with Löwdin's projections of the states", "program": "our DFT code", "known_error": "In our tests on 61 crystals, our DFT code and VASP agreed within 0.05 eV on a centre and 1 point on a share nine times in ten, but another choice of orbitals often changes a share by 10 to 60% of itself, and typically moves a centre by 0.1 eV, or by 0.3 for an early metal's d and 0.7 for a metal's p."}, "notes": ["Our DFT code projects the states on free atoms' orbitals, made orthogonal by Löwdin's method, and our own script averages over energy, so counts and shares are approximate.", "A shell's centre is the mean energy of the middle 80% of its filled states, over all its element's atoms, and its marks are the means around their 10% and 90% points. Its count includes its share of the bonds, so a formally empty shell has one too.", "Energies are from the Fermi level, and states are counted down to −12 eV, or −17 for Pr 5d and Cr 3d. A shell may have gaps between its marks, so its centre is a mean and needn't be a level. Weight in a distant band can pull a mark far out, and the centre too.", "Densities of states are of both spins, and are converged to about 5%, except beside narrow peaks and in dips. Those at the Fermi level are averaged over about 0.1 eV, so beside a steep edge they take in its tail.", "The rest of the states lies in shells that aren't named, such as most elements' outer s, or in no orbital, as between the atoms. Most metals' empty p shells aren't projected on, so their neighbours' counts and shares take in part of that weight.", "The d shell of Pr is wide enough to take in part of the neighbours' states, so its weight in the filled states and at the Fermi level can be too high.", "The remaining notes are on the crystal's structure and ground state.", "Pr is calculated as trivalent, with its 4f electrons held in the core, so their moment and levels are left out. Its PAW file is pslibrary's, regenerated with an added f projector that was set by agreement with VASP.", "r²SCAN puts the magnetic metals Cr, Fe and Co too low in energy beside many of their compounds, so one that has been made can seem unstable, most of all where that element is among its competing phases.", "r²SCAN can give a metal moments that are too large, or that the real one lacks, and can choose the wrong order."], "caution": "The crystal's structure or ground state is in some doubt; see the notes after the results.", "values": {"filled_shells": {"Pr 5d": {"electrons_per_atom": 2.6, "centre_eV": -2.51, "lower_mark_eV": -5.0, "upper_mark_eV": -0.6}, "Cr 3d": {"electrons_per_atom": 5.2, "centre_eV": -2.16, "lower_mark_eV": -4.5, "upper_mark_eV": -0.4}, "Co 3d": {"electrons_per_atom": 7.7, "centre_eV": -2.65, "lower_mark_eV": -4.4, "upper_mark_eV": -0.9}}, "states_at_the_fermi_level_per_eV_per_atom": 1.06, "mean_states_per_eV_per_atom_in_ranges_from_the_fermi_level": {"−1.5 to 0 eV": 1.11, "−0.3 to 0 eV": 0.95, "0 to 0.3 eV": 1.25, "0 to 1.5 eV": 1.1}, "shares_at_the_fermi_level_percent": {"Co 3d": 69, "Cr 3d": 18, "Pr 5d": 5, "the rest": 9}, "states_at_the_fermi_level_per_eV_per_atom_of_its_element": {"Pr 5d": 0.47, "Cr 3d": 1.18, "Co 3d": 1.0}}, "structure": {"cell": {"a": 8.452, "c": 12.436}, "sites": [["Pr", "6c", 0, 0, 0.3392], ["Cr", "9d", 0.5, 0, 0.5], ["Co", "6c", 0, 0, 0.0914], ["Co", "18f", 0.2842, 0, 0], ["Co", "18h", 0.1679, 0.8321, 0.1697]], "relaxed_in": "r²SCAN", "starting_structure": "a calculated one from the Materials Project"}, "ground_state": {"method": "r²SCAN", "program": "our DFT code", "energy_above_hull_meV_per_atom": 193, "magnetic_order_without_4f_moments": "ferrimagnetic", "kind_of_order_is_decided_in_this_method": false}, "notes_on_the_results": {"notes": ["Within 1.5 eV of the Fermi level the density of states, per eV and atom and averaged over about 0.1 eV, is highest (1.39) at the lower end of that range. Within 1.5 eV of the Fermi level it is lowest (0.71) at the upper end of that range.", "The remaining notes are on the crystal's structure and ground state.", "The magnetic order is undecided, since the lowest states are too close to rank with confidence.", "In its magnetic order, a distortion shifts atoms by up to 0.05 Å, which is averaged out in the structure that is given."]}, "run_times": {"this_property": ["Our DFT code, r²SCAN single point with density of states (19 atoms, 6×6×6 k-mesh, 11×11×11 k-mesh for the density of states, spin-polarised): 6.8 min on 16 vCPUs (AMD EPYC)."]}}